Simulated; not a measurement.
{"formula": "La6CoIn2C", "space_group": "R-3", "property": "Bader charges", "method": {"name": "r²SCAN, with Bader's analysis of the density", "program": "our DFT code", "known_error": "In our tests on over 100 crystals, our DFT code's and VASP's mean charges of an element differed by 0.01 e in the median, and by about 0.3 e at most, in perchlorates, where our DFT code's match a calculation with all the electrons."}, "notes": ["A Bader charge is not an oxidation state: in a salt it's usually smaller, and in an alloy it also counts how the atoms share the space.", "Our own script averages the atoms' charges, and gives any maximum of the density on a bond between two like atoms of a non-metal or metalloid to those atoms.", "Electrons between the atoms, as in an electride, count as an atom's unless the density has a maximum there.", "The remaining notes are on the crystal's structure and ground state.", "r²SCAN puts the magnetic metals Cr, Fe and Co too low in energy beside many of their compounds, so one that has been made can seem unstable, most of all where that element is among its competing phases."], "structure": {"cell": {"a": 7.517, "c": 18.204}, "sites": [["La", "18f", 0.0082, 0.4564, 0.2479], ["Co", "3a", 0, 0, 0], ["In", "6c", 0, 0, 0.2513], ["C", "3b", 0, 0, 0.5]], "relaxed_in": "r²SCAN", "starting_structure": "a calculated one from the Alexandria database"}, "values": {"mean_charges_e": {"La": 1.2, "Co": -1.42, "In": -1.92, "C": -1.93}, "mean_basin_volumes_Å3": {"La": 26.7, "Co": 22.5, "In": 48.5, "C": 17.5}}, "ground_state": {"method": "r²SCAN", "program": "our DFT code", "energy_above_hull_meV_per_atom": 83, "magnetic_order": "none"}, "notes_on_the_results": {"notes": ["The remaining notes are on the crystal's structure and ground state.", "The crystal's relaxation began in space group P-1 with 10 atoms in the primitive cell, and ended within 0.03 Å of the higher symmetry of space group R-3."]}, "run_times": {"this_property": ["Our DFT code, r²SCAN single point with Bader charges (10 atoms, 7×7×7 k-mesh): 38 s on 16 vCPUs (AMD EPYC)."]}}